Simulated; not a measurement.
{"material": "amorphous Hf₈₁Si₁₉ oxynitride with 28% N", "family": "amorphous high-κ oxides", "design": {"base": "Hf", "second": "Si", "second_percent": 19, "third": null, "third_percent": 0, "fourth": null, "fourth_percent": 0, "nitrogen": 28}, "nominal_atomic_percent": {"Hf": 29.41, "N": 17.83, "O": 45.86, "Si": 6.9}, "method": "One cell of this glass, which learned potentials quenched from the melt and DFT then relaxed. One cell's values scatter about the glass's. Springs kept the hot anions from pairing. So fast a quench leaves more disorder than a real glass has, and the composition may really crystallise or unmix. VASP then calculated the cells in r²SCAN+rVV10 at one k-point, without spin. A cell counts as relaxed if no force is over 0.15 eV/Å. A learned potential proposes how the ions follow a strain or a field, and directions in which it slides are pinned. That can leave one cell's modulus a fifth too high. The moduli are Voigt's averages, an upper bound. Neighbours are counted within 1.32 times the cation's usual distance to its three nearest anions, and their means are over the cations. The mean bond length averages each kind of bond's median. The formation energy is from the elements' crystals and molecules, whose runs had their own cutoff and k-meshes, with no correction. The electrons' responses are plain r²SCAN's. The spectrum is of independent electrons on a finer mesh, with the empty bands raised by HSE06's shift. Tauc's line is fitted where α is 30,000 to 200,000 per cm, and no gap is given where it ends well below the cells' lowest transitions. The index is at 633 nm, from ε∞ in a finite field, with that spectrum's dispersion.", "check_against_measurements": {"summary": "Against measurements on dense films and bulk glasses of oxides and oxynitrides, this method's mean error, and its root-mean-square error in a change, were: density 1% low and 5% (45 cases); Young's modulus 18% low and 21% (29 cases); index 1% high and 3% (34 cases); dielectric constant κ 3% low and 37% (76 cases); Tauc gap 13% low and 23% (31 cases, and 1 with no value). Over amorphous materials of all sorts, they were 1% high and 2% for 50 bond lengths, and 1% high and 13% for 53 coordination numbers. No formation energy or thermal conductivity was compared.", "properties": {"density": {"bar": "met", "least_change_taken_as_resolved": "12%"}, "Young's modulus": {"bar": "missed, with an error in a change of 21% (23% among films), against a bar of 11% and 64% for predicting no change", "least_change_taken_as_resolved": "26%"}, "refractive index": {"bar": "missed, with an error in a change of 4.1% among films, against a bar of 3.5% and 19% for predicting no change", "least_change_taken_as_resolved": "7%"}, "dielectric constant κ": {"bar": "missed, with an error in a change of 37% (45% among films), against a bar of 15% and 90% for predicting no change", "least_change_taken_as_resolved": "57%"}, "Tauc gap": {"bar": "missed, with an error in a change of 23%, against a bar of 9% and 39% for predicting no change", "least_change_taken_as_resolved": "26%"}, "mean bond length": {"bar": "missed, with an error in a change of 2.7% among films, against a bar of 2% and 22% for predicting no change", "least_change_taken_as_resolved": "4%"}, "mean coordination number": {"bar": "missed, with an error in a change of 13% (15% among films), against a bar of 10% and 69% for predicting no change", "least_change_taken_as_resolved": "17%"}}}, "atoms_in_the_cell": {"Hf": 30, "N": 18, "O": 47, "Si": 7}, "density_g_per_cm3": 8.445, "youngs_modulus_gpa": 138.548, "mean_coordination": 5.703, "mean_bond_length_angstrom": 2.065, "formation_energy_ev_per_atom": -2.956, "static_dielectric_constant": 21.702, "refractive_index": 2.191, "tauc_gap_ev": 3.829, "bulk_modulus_gpa": 120.992, "shear_modulus_gpa": 52.915, "electronic_dielectric_constant": 4.594, "hse06_gap_between_levels_at_gamma_ev": 4.018, "failures": [], "structure_from_the_learned_potential": {"cubic_cell_side_angstrom": 10.945, "positions_angstrom": {"Hf": [[10.708, 10.373, 6.637], [5.438, 8.049, 0.299], [7.789, 6.306, 9.032], [1.231, 1.993, 6.564], [7.427, 0.492, 5.017], [7.119, 5.407, 1.096], [0.023, 6.675, 7.693], [6.182, 0.942, 10.679], [8.488, 8.471, 6.692], [1.825, 0.909, 3.643], [2.464, 4.882, 6.286], [4.836, 10.778, 3.014], [3.761, 3.002, 0.904], [1.939, 4.123, 3.249], [6.536, 2.651, 2.907], [4.688, 5.829, 3.438], [7.792, 5.549, 5.894], [5.666, 9.451, 8.133], [10.216, 9.486, 9.853], [2.358, 9.56, 1.347], [10.313, 6.464, 0.139], [8.137, 7.523, 3.118], [1.728, 4.511, 9.562], [4.151, 2.591, 5.027], [2.569, 8.135, 8.62], [2.624, 8.182, 4.523], [0.319, 1.467, 0.692], [2.612, 0.541, 9.672], [9.491, 3.226, 3.614], [4.694, 5.726, 8.803]], "N": [[0.606, 8.203, 9.003], [3.362, 2.312, 2.931], [3.064, 0.907, 5.645], [6.098, 6.253, 10.237], [2.582, 8.982, 6.483], [4.639, 7.689, 4.484], [2.883, 10.033, 3.406], [7.327, 7.59, 5.209], [2.82, 5.702, 4.416], [3.165, 4.805, 1.723], [8.846, 3.771, 5.557], [8.95, 6.418, 7.26], [5.628, 1.272, 4.334], [8.51, 4.922, 10.504], [1.559, 0.288, 7.762], [2.446, 6.098, 8.069], [1.925, 3.171, 5.06], [8.299, 1.621, 3.634]], "O": [[5.913, 1.03, 1.668], [6.09, 9.699, 6.175], [6.43, 5.498, 7.579], [7.27, 8.265, 8.265], [4.402, 1.601, 10.235], [0.729, 7.567, 4.065], [9.23, 9.183, 2.913], [0.088, 4.928, 3.409], [1.378, 5.864, 0.291], [4.17, 3.946, 6.609], [10.041, 2.674, 10.676], [4.664, 6.704, 1.608], [0.633, 0.101, 10.178], [4.055, 10.774, 8.045], [5.737, 3.714, 1.218], [4.474, 9.587, 1.328], [6.756, 5.972, 3.124], [9.369, 10.083, 8.186], [8.798, 3.406, 8.295], [1.508, 3.51, 7.822], [10.824, 5.41, 9.278], [0.4, 2.388, 2.629], [9.117, 6.36, 1.727], [10.904, 8.56, 0.854], [0.541, 10.644, 2.219], [3.506, 7.051, 10.456], [10.177, 1.679, 6.903], [9.087, 7.66, 10.024], [4.669, 7.834, 8.359], [8.906, 10.166, 5.616], [0.48, 0.5, 5.066], [7.042, 7.805, 1.342], [10.532, 8.373, 6.486], [3.764, 4.324, 9.896], [9.503, 10.725, 0.646], [2.46, 0.717, 0.932], [2.876, 9.584, 10.177], [9.296, 6.364, 4.448], [7.522, 2.249, 10.214], [7.566, 1.601, 6.669], [5.486, 3.986, 4.093], [6.395, 9.643, 3.718], [2.401, 7.632, 1.908], [6.132, 9.987, 10.033], [1.812, 2.719, 10.667], [0.475, 5.721, 5.94], [8.14, 3.901, 2.345]], "Si": [[10.912, 6.217, 4.443], [8.824, 2.625, 6.851], [5.976, 8.554, 4.928], [8.746, 3.318, 9.934], [10.163, 9.746, 1.779], [2.897, 10.634, 6.803], [2.927, 6.372, 0.968]]}}, "structure_relaxed_by_dft": {"cubic_cell_side_angstrom": 10.883, "positions_angstrom": {"Hf": [[10.682, 10.297, 6.61], [5.343, 7.951, 0.185], [7.748, 6.217, 8.939], [1.204, 1.995, 6.544], [7.396, 0.468, 4.977], [7.031, 5.404, 1.087], [0.023, 6.635, 7.649], [6.192, 0.907, 10.607], [8.461, 8.414, 6.652], [1.835, 0.917, 3.637], [2.406, 4.876, 6.247], [4.807, 10.702, 2.96], [3.767, 2.932, 0.906], [1.926, 4.1, 3.218], [6.512, 2.646, 2.906], [4.68, 5.804, 3.425], [7.725, 5.504, 5.776], [5.642, 9.366, 8.076], [10.136, 9.411, 9.823], [2.323, 9.486, 1.32], [10.205, 6.373, 0.164], [8.026, 7.549, 3.077], [1.711, 4.48, 9.529], [4.173, 2.59, 5.049], [2.561, 8.117, 8.616], [2.587, 8.136, 4.458], [0.332, 1.443, 0.687], [2.619, 0.589, 9.617], [9.464, 3.205, 3.562], [4.658, 5.557, 8.578]], "N": [[0.601, 8.178, 8.954], [3.401, 2.317, 2.964], [3.06, 0.921, 5.638], [6.027, 6.136, 10.094], [2.541, 8.931, 6.433], [4.598, 7.644, 4.463], [2.873, 9.986, 3.387], [7.27, 7.57, 5.182], [2.787, 5.678, 4.371], [3.121, 4.73, 1.672], [8.842, 3.747, 5.502], [8.898, 6.376, 7.173], [5.603, 1.259, 4.297], [8.489, 4.911, 10.493], [1.55, 0.289, 7.747], [2.418, 6.063, 8.043], [1.931, 3.166, 5.053], [8.268, 1.598, 3.58]], "O": [[5.843, 1.064, 1.634], [6.028, 9.68, 6.125], [6.417, 5.413, 7.439], [7.222, 8.177, 8.209], [4.432, 1.589, 10.147], [0.691, 7.563, 4.01], [9.158, 9.188, 2.929], [0.078, 4.92, 3.37], [1.326, 5.815, 0.337], [4.156, 4.022, 6.697], [10.049, 2.688, 10.579], [4.655, 6.597, 1.57], [0.678, 0.04, 10.186], [4.032, 10.686, 8.019], [5.701, 3.724, 1.247], [4.458, 9.484, 1.319], [6.713, 5.949, 3.154], [9.315, 10.004, 8.141], [8.712, 3.447, 8.245], [1.459, 3.526, 7.776], [10.752, 5.372, 9.224], [0.439, 2.401, 2.603], [9.03, 6.372, 1.749], [10.866, 8.527, 0.885], [0.551, 10.612, 2.224], [3.397, 7.064, 10.451], [10.098, 1.663, 6.913], [9.035, 7.595, 9.958], [4.649, 7.746, 8.353], [8.886, 10.114, 5.586], [0.478, 0.534, 5.05], [6.945, 7.707, 1.281], [10.494, 8.306, 6.435], [3.742, 4.281, 9.822], [9.438, 10.691, 0.656], [2.503, 0.728, 0.992], [2.889, 9.555, 10.14], [9.208, 6.366, 4.401], [7.519, 2.24, 10.184], [7.495, 1.613, 6.619], [5.511, 3.985, 4.166], [6.386, 9.568, 3.661], [2.411, 7.577, 1.985], [6.101, 9.892, 9.977], [1.845, 2.609, 10.528], [0.465, 5.714, 5.877], [8.089, 3.912, 2.357]], "Si": [[10.812, 6.214, 4.389], [8.765, 2.626, 6.813], [5.927, 8.52, 4.903], [8.723, 3.325, 9.889], [10.112, 9.715, 1.797], [2.882, 10.571, 6.774], [2.886, 6.32, 0.994]]}}, "run_times": ["melt and quench on the learned potential PET-MAD-S 1.6 (with VASP's single points, to correct its pressure), 6 runs (99 to 102 atoms): 6,399 to 8,594 s each on 4 vCPUs (AMD EPYC).", "r²SCAN+rVV10 relaxation in VASP, 6 runs (99 to 102 atoms): 235 to 1,414 s each on 16 vCPUs (AMD EPYC, Intel Xeon).", "r²SCAN response to a field in VASP, 4 runs (99 to 102 atoms): 878 to 2,266 s each on 16 vCPUs (AMD EPYC, Intel Xeon).", "r²SCAN+rVV10 force constants in VASP, 4 runs (99 to 102 atoms): 305 to 805 s each on 16 vCPUs (AMD EPYC, Intel Xeon).", "r²SCAN+rVV10 elastic constants in VASP, 6 runs (99 to 102 atoms): 948 to 1,490 s each on 16 vCPUs (AMD EPYC, Intel Xeon).", "HSE06 levels in VASP, 4 runs (99 to 102 atoms): 159 to 312 s each on 16 vCPUs (AMD EPYC, Intel Xeon).", "r²SCAN optical spectrum in VASP, 4 runs (99 to 102 atoms): 412 to 781 s each on 16 vCPUs (AMD EPYC, Intel Xeon)."]}